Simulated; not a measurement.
{"formula": "Y2CuZn", "space_group": "P4/mmm", "property": "plasma frequency and Fermi velocity", "method": {"name": "r²SCAN", "program": "The DFT code and BoltzTraP2 26.3.1", "known_error": "In our tests on 28 metals, its plasma frequencies missed the measured ones by 13% in the median and were mostly too high, most of all in the magnets Fe and FeSn, at 1.7 and 2.6 times the measured."}, "notes": ["BoltzTraP2 interpolated the bands from 7182 irreducible k-points. The sums over the Fermi surface are at 300 K, without spin–orbit coupling. The plasma frequency is Drude's, unscreened. All electrons are taken to have one mean free path λ, which isn't calculated. Correlations that make electrons heavier are left out."], "caution": "The crystal's structure or ground state is in some doubt; see the notes after the results.", "values": {"plasma_frequency_eV": 4.17, "rms_fermi_velocity_1e5_m_per_s": 4.88, "resistivity_times_mean_free_path_1e-16_ohm_m2": 14.3, "lowest_plasma_frequency_eV": 3.99, "highest_plasma_frequency_eV": 4.5, "resistivity_times_mean_free_path_along_best_axis_1e-16_ohm_m2": 12.0, "resistivity_times_mean_free_path_along_worst_axis_1e-16_ohm_m2": 15.9}, "structure": {"cell": {"a": 4.964, "c": 3.524}, "sites": [["Y", "2e", 0, 0.5, 0.5], ["Cu", "1a", 0, 0, 0], ["Zn", "1c", 0.5, 0.5, 0]], "relaxed_in": "r²SCAN", "starting_structure": "a calculated one from the Alexandria database"}, "ground_state": {"method": "r²SCAN", "program": "dft", "energy_above_hull_meV_per_atom": 20, "magnetic_order": "none"}, "notes_on_the_results": {"notes": ["The plasma frequency is 3.99 eV in the ab plane and 4.50 along c, with a root mean square of 4.17. On their own k-mesh, these sums have 0.61 states per eV and atom at the Fermi level.", "The resistivity times λ is 15.9 × 10⁻¹⁶ Ω m² in the ab plane and 12.0 along c, with a harmonic mean of 14.3.", "The remaining notes are on the crystal's structure and ground state.", "The crystal's relaxation began in space group Pm with 4 atoms in the primitive cell, and ended within 0.03 Å of the higher symmetry of space group P4/mmm.", "Another structure of this formula, one built by analogy with a form of Tb₂CuZn, in space group P4/mmm too but with its atoms arranged differently, lies 6 meV per atom below the crystal."]}, "run_times": {"this_property": ["r²SCAN single point with band energies, 6 runs (4 atoms, 504 k-points): from 15 s to 24 s (both of those: bands at 320 k-points) on 4 vCPUs (Intel Xeon), summing to 1.9 min.", "r²SCAN single point with band energies, 5 runs (4 atoms, 504 k-points): from 17 s (bands at 931 k-points) to 29 s (bands at 2,394 k-points) on 16 vCPUs (Intel Xeon), summing to 1.9 min.", "BoltzTraP2, band interpolation and Boltzmann transport, 4 runs (4 atoms, 4 bands): from 4 s (396 irreducible k-points) to 37 s (2,600 irreducible k-points) on 4 vCPUs (AMD EPYC), summing to 53 s.", "BoltzTraP2, band interpolation and Boltzmann transport (4 atoms, 4 bands, 7,182 irreducible k-points): 2.3 min on 32 vCPUs (AMD EPYC).", "Together these used 1.9 vCPU-hours."]}}